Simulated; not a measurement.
{"formula": "Pd4Au3Zn", "space_group": "I4/mmm", "property": "Mössbauer parameters", "of": {"nucleus": "197Au"}, "method": {"name": "r²SCAN", "program": "dft", "known_error": "Those of linear gold(I) were 11 to 38% too small, and those of square-planar gold(III) up to 1.9 mm/s off, most of all where the measured one is near zero."}, "notes": ["Spin–orbit coupling is left out, which can move the gradients at and beside Au. In our tests it moved some heavy elements' by next to nothing, and Bi's in Bi₂Se₃ by over half."], "values": {"sites": {"Au1": {"isomer_shift_mm_per_s": null, "quadrupole_splitting_mm_per_s": -0.59, "Vzz_1e21_V_per_m2": -5.58, "asymmetry": 0, "Vzz_axis": "along c"}, "Au2": {"isomer_shift_mm_per_s": null, "quadrupole_splitting_mm_per_s": -0.05, "Vzz_1e21_V_per_m2": -0.46, "asymmetry": 0, "Vzz_axis": "along c"}}}, "structure": {"cell": {"a": 4.096, "c": 14.978}, "sites": [["Pd", "8g", 0, 0.5, 0.1198], ["Au", "2a", 0, 0, 0], ["Au", "4e", 0, 0, 0.2499], ["Zn", "2b", 0, 0, 0.5]], "relaxed_in": "r²SCAN", "starting_structure": "a calculated one from the Alexandria database"}, "ground_state": {"method": "r²SCAN", "program": "dft", "energy_above_hull_meV_per_atom": 24, "magnetic_order": "none"}, "notes_on_the_results": {"notes": ["The parameters are for atoms at rest. Velocities are for the γ ray of 77.3 keV. The splitting has the sign of eQVzz, for the ground level's tabulated quadrupole moment Q of +547 mb (Stone, IAEA, INDC(NDS)-0833, 2021). A site's number counts its element's sites in the structure's order.", "At Au1 the isomer shift comes out as +1.60 mm/s.", "At Au2 the isomer shift comes out as +0.39 mm/s.", "By Löwdin's projections in the DFT code, Au1's d orbitals hold 9.73 electrons, and dxy + dx²−y² − (dxz + dyz)/2 − dz² is 0.00, with z along the axis of Vzz; Au2's d orbitals hold 9.74 electrons, and dxy + dx²−y² − (dxz + dyz)/2 − dz² is −0.01, with z along the axis of Vzz. These counts move charge from anions to cations, so they compare only between sites with like neighbours, and to about 0.03 electron. A positive imbalance makes Vzz more positive, but uneven p orbitals, which aren't counted, often outweigh it.", "The isomer shift is against a source in Pt, from the density at the nucleus by a straight line that is fitted to the measured shifts of 12 sites. It misses those by nearly a fifth of their range, so the shift isn't given as a value."]}, "run_times": {"this_property": ["r²SCAN single point with electric field gradients (8 atoms, 3,087 k-points): 94 s on 4 vCPUs (Intel Xeon).", "r²SCAN single point with electric field gradients on a coarser k-mesh as a check (8 atoms, 1,728 k-points): 79 s on 4 vCPUs (Intel Xeon).", "r²SCAN single point (8 atoms, 800 k-points): 23 s on 4 vCPUs (AMD EPYC).", "Together these used 13 vCPU-minutes."]}}